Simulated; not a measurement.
{"formula": "Bi3AlS6", "space_group": "Cmc2_1", "property": "infrared spectrum", "method": {"name": "r²SCAN+rVV10, from the harmonic vibrations at Γ and the Born charges, with the response to a field in r²SCAN", "program": "dft", "known_error": "In our tests of r²SCAN on 200 measured infrared and Raman lines of 41 crystals, half of the frequencies were within 1.6% and nine in ten within 7%, soft ones worst, but no intensity was compared with a measurement."}, "notes": ["By symmetry, the optical modes are 13A2, seen in Raman spectra alone; and 16A1 + 12B1 + 16B2, seen in both Raman and infrared spectra.", "Only a few kinds of bond are examined in naming a mode's motion, so it may also stretch others.", "The lines are at their harmonic, transverse frequencies. Stability away from Γ wasn't calculated. Intensities are areas, averaged over directions and for a mole of the formula as it's written. A relative one has the largest as 100, and is null where symmetry forbids the line. Brackets give the direction of the field that is absorbed. Only the main shares of the kinetic energy are given.", "r²SCAN can greatly overstate the polar distortion of a salt of Pb or Bi, and the frequencies and the static permittivity may then be well off.", "The values leave out spin–orbit coupling.", "The remaining notes are on the crystal's structure and ground state.", "Without spin–orbit coupling, the gap in r²SCAN+rVV10 of a compound of Pb, Bi or Po can be far wider than the real one, as it is in PbTe and Bi₂Te₃.", "With spin–orbit coupling a gap in r²SCAN+rVV10 is usually too narrow, so it needn't be nearer the real one than the gap without."], "values": {"infrared_active_lines": 44, "strongest_line_cm-1": 72, "its_intensity_km_per_mol": 1435, "total_intensity_km_per_mol": 8377, "highest_polar_longitudinal_frequency_cm-1": 480, "lines": [{"frequency_cm-1": 26, "symmetry": "A2", "relative_intensity": null, "raman_active": true, "kinetic_energy": "Bi 98%"}, {"frequency_cm-1": 35, "symmetry": "B1 (∥ a)", "relative_intensity": 1, "raman_active": true, "kinetic_energy": "Bi 98%"}, {"frequency_cm-1": 35, "symmetry": "B2 (∥ b)", "relative_intensity": 8, "raman_active": true, "kinetic_energy": "Bi 95%"}, {"frequency_cm-1": 37, "symmetry": "A2", "relative_intensity": null, "raman_active": true, "kinetic_energy": "Bi 97%"}, {"frequency_cm-1": 37, "symmetry": "A1 (∥ c)", "relative_intensity": 1, "raman_active": true, "kinetic_energy": "Bi 97%"}, {"frequency_cm-1": 43, "symmetry": "A1 (∥ c)", "relative_intensity": 4, "raman_active": true, "kinetic_energy": "Bi 95%"}, {"frequency_cm-1": 54, "symmetry": "B2 (∥ b)", "relative_intensity": 3, "raman_active": true, "kinetic_energy": "Bi 93%"}, {"frequency_cm-1": 58, "symmetry": "B1 (∥ a)", "relative_intensity": 1, "raman_active": true, "kinetic_energy": "Bi 96%"}, {"frequency_cm-1": 68, "symmetry": "A2", "relative_intensity": null, "raman_active": true, "kinetic_energy": "Bi 93%"}, {"frequency_cm-1": 70, "symmetry": "A2", "relative_intensity": null, "raman_active": true, "kinetic_energy": "Bi 96%"}, {"frequency_cm-1": 72, "symmetry": "B1 (∥ a)", "relative_intensity": 100, "raman_active": true, "kinetic_energy": "S 64%, Bi 23%", "motion": "shifts AlS₄ groups"}, {"frequency_cm-1": 80, "symmetry": "A1 (∥ c)", "relative_intensity": 0, "raman_active": true, "kinetic_energy": "Bi 74%, S 19%"}, {"frequency_cm-1": 85, "symmetry": "B2 (∥ b)", "relative_intensity": 3, "raman_active": true, "kinetic_energy": "Bi 95%"}, {"frequency_cm-1": 95, "symmetry": "B2 (∥ b)", "relative_intensity": 39, "raman_active": true, "kinetic_energy": "S 48%, Bi 39%"}, {"frequency_cm-1": 100, "symmetry": "B2 (∥ b)", "relative_intensity": 32, "raman_active": true, "kinetic_energy": "Bi 61%, S 30%"}, {"frequency_cm-1": 103, "symmetry": "A1 (∥ c)", "relative_intensity": 42, "raman_active": true, "kinetic_energy": "S 53%, Bi 39%"}, {"frequency_cm-1": 112, "symmetry": "B1 (∥ a)", "relative_intensity": 2, "raman_active": true, "kinetic_energy": "Bi 72%, S 27%"}, {"frequency_cm-1": 118, "symmetry": "A1 (∥ c)", "relative_intensity": 5, "raman_active": true, "kinetic_energy": "Bi 64%, S 32%"}, {"frequency_cm-1": 119, "symmetry": "A2", "relative_intensity": null, "raman_active": true, "kinetic_energy": "S 73%, Al 20%", "motion": "shifts AlS₄ groups"}, {"frequency_cm-1": 121, "symmetry": "B1 (∥ a)", "relative_intensity": 23, "raman_active": true, "kinetic_energy": "S 77%, Bi 23%", "motion": "stretches Bi–S"}, {"frequency_cm-1": 127, "symmetry": "A1 (∥ c)", "relative_intensity": 0, "raman_active": true, "kinetic_energy": "S 63%, Bi 32%"}, {"frequency_cm-1": 148, "symmetry": "A2", "relative_intensity": null, "raman_active": true, "kinetic_energy": "S 97%", "motion": "turns AlS₄ groups"}, {"frequency_cm-1": 149, "symmetry": "B1 (∥ a)", "relative_intensity": 5, "raman_active": true, "kinetic_energy": "S 91%", "motion": "stretches Bi–S"}, {"frequency_cm-1": 152, "symmetry": "B2 (∥ b)", "relative_intensity": 5, "raman_active": true, "kinetic_energy": "S 83%, Bi 16%", "motion": "stretches Bi–S"}, {"frequency_cm-1": 159, "symmetry": "B2 (∥ b)", "relative_intensity": 8, "raman_active": true, "kinetic_energy": "S 89%", "motion": "stretches Bi–S"}, {"frequency_cm-1": 163, "symmetry": "A2", "relative_intensity": null, "raman_active": true, "kinetic_energy": "S 97%", "motion": "stretches Bi–S"}, {"frequency_cm-1": 165, "symmetry": "A1 (∥ c)", "relative_intensity": 30, "raman_active": true, "kinetic_energy": "S 88%", "motion": "stretches Bi–S"}, {"frequency_cm-1": 169, "symmetry": "A2", "relative_intensity": null, "raman_active": true, "kinetic_energy": "S 96%", "motion": "stretches Bi–S"}, {"frequency_cm-1": 169, "symmetry": "B2 (∥ b)", "relative_intensity": 7, "raman_active": true, "kinetic_energy": "S 76%"}, {"frequency_cm-1": 170, "symmetry": "A1 (∥ c)", "relative_intensity": 10, "raman_active": true, "kinetic_energy": "S 82%, Al 16%", "motion": "stretches Bi–S"}, {"frequency_cm-1": 183, "symmetry": "B1 (∥ a)", "relative_intensity": 0, "raman_active": true, "kinetic_energy": "S 96%", "motion": "turns AlS₄ groups"}, {"frequency_cm-1": 185, "symmetry": "A2", "relative_intensity": null, "raman_active": true, "kinetic_energy": "S 92%", "motion": "stretches Bi–S"}, {"frequency_cm-1": 188, "symmetry": "B1 (∥ a)", "relative_intensity": 34, "raman_active": true, "kinetic_energy": "S 84%", "motion": "bends AlS₄ groups"}, {"frequency_cm-1": 193, "symmetry": "A1 (∥ c)", "relative_intensity": 24, "raman_active": true, "kinetic_energy": "S 85%", "motion": "bends AlS₄ groups"}, {"frequency_cm-1": 196, "symmetry": "B2 (∥ b)", "relative_intensity": 1, "raman_active": true, "kinetic_energy": "S 94%", "motion": "stretches Bi–S"}, {"frequency_cm-1": 196, "symmetry": "A1 (∥ c)", "relative_intensity": 1, "raman_active": true, "kinetic_energy": "S 97%", "motion": "stretches Bi–S"}, {"frequency_cm-1": 197, "symmetry": "A1 (∥ c)", "relative_intensity": 5, "raman_active": true, "kinetic_energy": "S 91%", "motion": "stretches Bi–S"}, {"frequency_cm-1": 203, "symmetry": "B2 (∥ b)", "relative_intensity": 27, "raman_active": true, "kinetic_energy": "S 85%", "motion": "bends AlS₄ groups"}, {"frequency_cm-1": 205, "symmetry": "B1 (∥ a)", "relative_intensity": 2, "raman_active": true, "kinetic_energy": "S 99%", "motion": "stretches Bi–S"}, {"frequency_cm-1": 217, "symmetry": "A2", "relative_intensity": null, "raman_active": true, "kinetic_energy": "S 100%", "motion": "stretches Bi–S"}, {"frequency_cm-1": 228, "symmetry": "A2", "relative_intensity": null, "raman_active": true, "kinetic_energy": "S 92%", "motion": "bends AlS₄ groups"}, {"frequency_cm-1": 236, "symmetry": "B2 (∥ b)", "relative_intensity": 0, "raman_active": true, "kinetic_energy": "S 94%", "motion": "stretches Bi–S"}, {"frequency_cm-1": 237, "symmetry": "B1 (∥ a)", "relative_intensity": 10, "raman_active": true, "kinetic_energy": "S 98%", "motion": "stretches Bi–S"}, {"frequency_cm-1": 251, "symmetry": "A1 (∥ c)", "relative_intensity": 12, "raman_active": true, "kinetic_energy": "S 87%", "motion": "bends AlS₄ groups"}, {"frequency_cm-1": 267, "symmetry": "B1 (∥ a)", "relative_intensity": 2, "raman_active": true, "kinetic_energy": "S 92%", "motion": "bends AlS₄ groups"}, {"frequency_cm-1": 271, "symmetry": "B2 (∥ b)", "relative_intensity": 3, "raman_active": true, "kinetic_energy": "S 94%", "motion": "bends AlS₄ groups"}, {"frequency_cm-1": 285, "symmetry": "A1 (∥ c)", "relative_intensity": 13, "raman_active": true, "kinetic_energy": "S 97%", "motion": "stretches Bi–S"}, {"frequency_cm-1": 295, "symmetry": "A2", "relative_intensity": null, "raman_active": true, "kinetic_energy": "S 99%", "motion": "stretches Bi–S"}, {"frequency_cm-1": 308, "symmetry": "B2 (∥ b)", "relative_intensity": 0, "raman_active": true, "kinetic_energy": "S 97%", "motion": "stretches Bi–S"}, {"frequency_cm-1": 343, "symmetry": "A1 (∥ c)", "relative_intensity": 7, "raman_active": true, "kinetic_energy": "S 99%", "motion": "stretches Al–S symmetrically"}, {"frequency_cm-1": 347, "symmetry": "B2 (∥ b)", "relative_intensity": 0, "raman_active": true, "kinetic_energy": "S 99%", "motion": "stretches Al–S symmetrically"}, {"frequency_cm-1": 409, "symmetry": "A1 (∥ c)", "relative_intensity": 3, "raman_active": true, "kinetic_energy": "Al 59%, S 40%", "motion": "stretches Al–S antisymmetrically"}, {"frequency_cm-1": 409, "symmetry": "B1 (∥ a)", "relative_intensity": 31, "raman_active": true, "kinetic_energy": "Al 56%, S 43%", "motion": "stretches Al–S antisymmetrically"}, {"frequency_cm-1": 410, "symmetry": "B2 (∥ b)", "relative_intensity": 30, "raman_active": true, "kinetic_energy": "Al 58%, S 42%", "motion": "stretches Al–S antisymmetrically"}, {"frequency_cm-1": 417, "symmetry": "A2", "relative_intensity": null, "raman_active": true, "kinetic_energy": "Al 58%, S 41%", "motion": "stretches Al–S antisymmetrically"}, {"frequency_cm-1": 461, "symmetry": "A1 (∥ c)", "relative_intensity": 48, "raman_active": true, "kinetic_energy": "Al 65%, S 35%", "motion": "stretches Al–S antisymmetrically"}, {"frequency_cm-1": 461, "symmetry": "B2 (∥ b)", "relative_intensity": 1, "raman_active": true, "kinetic_energy": "Al 66%, S 33%", "motion": "stretches Al–S antisymmetrically"}]}, "structure": {"cell": {"a": 10.965, "b": 13.591, "c": 6.534}, "sites": [["Bi", "4a", 0, 0.1032, 0], ["Bi", "8b", 0.1858, 0.396, 0.0675], ["Al", "4a", 0, 0.3018, 0.6145], ["S", "4a", 0, 0.2801, 0.2763], ["S", "4a", 0, 0.454, 0.7527], ["S", "8b", 0.1609, 0.027, 0.2866], ["S", "8b", 0.163, 0.2357, 0.7781]], "relaxed_in": "r²SCAN+rVV10", "starting_structure": "a calculated one from the Alexandria database"}, "ground_state": {"method": "r²SCAN+rVV10", "program": "dft", "energy_above_hull_meV_per_atom": 36, "magnetic_order": "none"}, "notes_on_the_results": {"notes": ["The Born charges, as means over directions and each element's atoms, are 5.65 for Bi, 2.52 for Al and −3.25 for S. A line's dipole needn't follow from the mean Born charges, since their principal values run from 4.47 to 6.69 for Bi, from 1.89 to 3.72 for Al and from −4.74 to −2.05 for S."]}, "run_times": {"this_property": ["r²SCAN+rVV10 finite-difference Γ-point phonons with their ground state (20 atoms, 36 k-points): 2.9 min on 16 vCPUs (AMD EPYC).", "r²SCAN DFPT permittivity and Born charges with their ground state (20 atoms, 36 k-points, further k-points of its own for the field's response): 43 s on 16 vCPUs (AMD EPYC).", "Together these used 58 vCPU-minutes."]}}